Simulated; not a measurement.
{"formula": "CaLaGaGe", "space_group": "Amm2", "property": "Bader charges", "method": {"name": "r²SCAN, with Bader's analysis of the density", "program": "our DFT code", "known_error": "In our tests on over 100 crystals, our DFT code's and VASP's mean charges of an element differed by 0.01 e in the median, and by about 0.3 e at most, in perchlorates, where our DFT code's match a calculation with all the electrons."}, "notes": ["A Bader charge is not an oxidation state: in a salt it's usually smaller, and in an alloy it also counts how the atoms share the space.", "Our own script averages the atoms' charges, and gives any maximum of the density on a bond between two like atoms of a non-metal or metalloid to those atoms.", "Electrons between the atoms, as in an electride, count as an atom's unless the density has a maximum there."], "structure": {"cell": {"a": 4.146, "b": 4.573, "c": 11.18}, "sites": [["Ca", "2a", 0, 0, 0], ["La", "2b", 0.5, 0, 0.2748], ["Ga", "2b", 0.5, 0, 0.5625], ["Ge", "2a", 0, 0, 0.7078]], "relaxed_in": "r²SCAN", "starting_structure": "a calculated one from the Alexandria database"}, "values": {"mean_charges_e": {"Ca": 1.34, "La": 1.31, "Ga": -1.13, "Ge": -1.52}, "mean_basin_volumes_Å3": {"Ca": 15.6, "La": 26.3, "Ga": 31.7, "Ge": 32.4}}, "ground_state": {"method": "r²SCAN", "program": "our DFT code", "energy_above_hull_meV_per_atom": 52, "magnetic_order": "none"}, "run_times": {"this_property": ["Our DFT code, r²SCAN single point with Bader charges (4 atoms, 1,944 k-points): 53 s on 4 vCPUs (AMD EPYC)."]}}